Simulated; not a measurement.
{"formula": "Bi4Te3S3", "space_group": "R3m", "property": "refractive index and optical absorption", "method": {"name": "r²SCAN+rVV10 by independent particles, moved to HSE06's gap, without excitons, local fields, phonons or spin–orbit coupling", "program": "dft", "known_error": "In our test on PbTe, whose gap spin–orbit coupling nearly closes, this method falsely made it a solar cell of 28% efficiency."}, "notes": ["Local fields would lower the index and the absorption most for light polarised perpendicular to its layers. In our tests on four layered semiconductors, that index less the one within the layers was 0.2 to 0.6 too high, so a large birefringence may be half the real one, and a small one many times too small or of the wrong sign. If p, d or f levels of Bi and Te form a band edge, spin–orbit coupling mixes them, which can brighten a weak or forbidden transition, though not one that parity forbids.", "The onsets share the error of HSE06's gap. In our tests on 56 compounds of Tl, Pb or Bi, HSE06 without spin–orbit coupling missed the measured gap by 0.5 eV on average, and was usually too wide.", "The remaining notes are on the crystal's structure and ground state.", "Without spin–orbit coupling, the gap in r²SCAN+rVV10 of a compound of Pb, Bi or Po can be far wider than the real one, as it is in PbTe and Bi₂Te₃.", "With spin–orbit coupling a gap in r²SCAN+rVV10 is usually too narrow, so it needn't be nearer the real one than the gap without."], "caution": "Some of these results are doubtful; see the notes after them.", "structure": {"cell": {"a": 4.197, "c": 59.629}, "sites": [["Bi", "3a", 0, 0, 0], ["Bi", "3a", 0, 0, 0.1012], ["Bi", "3a", 0, 0, 0.4937], ["Bi", "3a", 0, 0, 0.6072], ["Te", "3a", 0, 0, 0.1907], ["Te", "3a", 0, 0, 0.4045], ["Te", "3a", 0, 0, 0.9103], ["S", "3a", 0, 0, 0.3038], ["S", "3a", 0, 0, 0.689], ["S", "3a", 0, 0, 0.7979]], "relaxed_in": "r²SCAN+rVV10", "starting_structure": "a calculated one from the Materials Project"}, "values": {"refractive_index_at_long_wavelengths": 4.19, "electronic_permittivity": 17.6, "refractive_index_at_589_nm": 5.75, "refractive_index_at_589_nm_by_polarisation": {"across c": 6.06, "along c": 5.09}, "birefringence_at_long_wavelengths": 0.324, "birefringence_at_589_nm": 0.968, "abbe_number": null, "onset_of_direct_absorption_at_1_per_μm_eV": 0.8, "onset_above_band_gap_eV": 0.07, "onset_of_direct_absorption_at_10_per_μm_eV": 1.73, "direct_absorption_at_589_nm_per_μm": 34, "efficiency_of_an_ideal_solar_cell_0.5_μm_thick_by_direct_absorption_percent": 21.2}, "ground_state": {"method": "r²SCAN+rVV10", "program": "dft", "energy_above_hull_meV_per_atom": 14, "magnetic_order": "none"}, "notes_on_the_results": {"notes": ["Spin–orbit coupling takes much of HSE06's gap, so this spectrum, which lacks it, may be far from the real one.", "Every transition is moved up by 0.19 eV, which makes the least direct gap 0.73 eV, as in HSE06. That is also its band gap.", "The transition across r²SCAN+rVV10's least direct gap, at Γ, is weak: its Kane energy 2|p|²/m is 0.48 eV, as a mean over polarisations (0.00 across c and 1.4 along c). The first transition at that point whose mean Kane energy is 1 eV or more lies 0.52 eV higher.", "The polarisations' onsets lie close together: their spread, from where one reaches 1 per μm to where all do, is 0.06 eV.", "Up to 8 eV, the mean ε₂, smoothed, has a peak of 37 at 3.0 eV.", "Light of 589 nm lies above the direct gap, so the index there is the real part of a complex one, which we haven't tested and which can change fast with the wavelength. The mean index rises by 0.1193 from 656 to 486 nm, for an Abbe number of 39.6, which doesn't count, since the crystal absorbs at or near those wavelengths.", "Sunlight (AM1.5G) offers 59.0 mA/cm² above the band gap of 0.73 eV, of which a film 500 nm thick on a mirror, with no reflection at its front, absorbs 51.5. With only the radiative loss of a perfect absorber with that gap, a film's efficiency would be 21.2%.", "Spin–orbit coupling, which is left out, leaves little or no band gap, and may move the onsets too. A solar cell's efficiency could be far from this one."]}, "run_times": {"this_property": ["HSE06 single point with band energies (10 atoms, 49 k-points, bands at 1 k-point): 94 s on 16 vCPUs (AMD EPYC).", "r²SCAN+rVV10 single point with independent-particle optics, 2 runs (10 atoms, 169 k-points): 56 s (1 k-point for the optics, 17 empty bands) and 6.8 min (54 empty bands) on 4 vCPUs (AMD EPYC).", "Together these used 56 vCPU-minutes."]}}